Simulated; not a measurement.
{"formula": "C20H20MnN2O8", "space_group": "P-1", "property": "refractive index and optical absorption", "method": {"name": "r²SCAN+rVV10 by independent particles, moved to HSE06's gap, without excitons, local fields, phonons or spin–orbit coupling", "program": "dft", "known_error": "We have no test on magnets, and in our tests on 54 other crystals with direct gaps over 1.2 eV, it missed the refractive index measured below the gap by 3% on average."}, "notes": ["The onsets share the error of HSE06's gap. In our tests on eight chalcogenides of divalent manganese, HSE06 missed the measured gap by 0.3 eV on average, and was about 1 eV too narrow in the one oxide.", "Coordinates of k are in the reciprocal axes of the conventional cell.", "The remaining notes are on the crystal's structure and ground state.", "Without a U, the gap in r²SCAN+rVV10 of a compound with moments on an open d shell can be several times too narrow.", "r²SCAN+rVV10 can choose the wrong magnetic order, or give one to a crystal that really has none."], "caution": "Some of these results are doubtful; see the notes after them.", "structure": {"cell": {"a": 5.614, "b": 8.001, "c": 10.763, "alpha": 105.32, "beta": 96.96, "gamma": 98.8}, "sites": [["N", "2i", 0.0079, 0.2003, 0.1924], ["H", "2i", 0.1299, 0.7722, 0.3898], ["H", "2i", 0.1298, 0.9862, 0.6017], ["H", "2i", 0.2391, 0.5599, 0.2543], ["H", "2i", 0.265, 0.2445, 0.9419], ["H", "2i", 0.3107, 0.727, 0.8738], ["H", "2i", 0.3255, 0.5141, 0.6672], ["H", "2i", 0.3266, 0.1478, 0.2776], ["H", "2i", 0.3378, 0.3519, 0.4937], ["H", "2i", 0.3884, 0.5445, 0.117], ["H", "2i", 0.47, 0.1273, 0.9318], ["Mn", "1a", 0, 0, 0], ["C", "2i", 0.0026, 0.4382, 0.4359], ["C", "2i", 0.1302, 0.7159, 0.13], ["C", "2i", 0.1697, 0.706, 0.79], ["C", "2i", 0.1784, 0.5872, 0.6718], ["C", "2i", 0.1851, 0.2255, 0.2945], ["C", "2i", 0.1895, 0.3413, 0.4161], ["C", "2i", 0.2937, 0.8699, 0.4373], ["C", "2i", 0.292, 0.9909, 0.5565], ["C", "2i", 0.3229, 0.6354, 0.1945], ["C", "2i", 0.4957, 0.122, 0.6195], ["O", "2i", 0.0859, 0.3633, 0.8921], ["O", "2i", 0.209, 0.8574, 0.102], ["O", "2i", 0.3394, 0.1595, 0.9804], ["O", "2i", 0.4675, 0.2385, 0.7325]], "relaxed_in": "r²SCAN+rVV10", "starting_structure": "a measured one from the Crystallography Open Database"}, "values": {"refractive_index_at_long_wavelengths": 1.74, "electronic_permittivity": 3.03, "refractive_index_at_589_nm": 1.78, "refractive_index_at_589_nm_by_polarisation": {"at 31° from b": 1.62, "at 12° from a": 1.8, "at 43° from c": 1.91}, "birefringence_at_long_wavelengths": 0.248, "birefringence_at_589_nm": 0.285, "abbe_number": null, "onset_of_direct_absorption_at_1_per_μm_eV": 4.02, "onset_above_band_gap_eV": 1.71, "onset_of_direct_absorption_at_10_per_μm_eV": 5.15, "direct_absorption_at_589_nm_per_μm": 0, "efficiency_of_an_ideal_solar_cell_0.5_μm_thick_by_direct_absorption_percent": 3.0}, "ground_state": {"method": "r²SCAN+rVV10", "program": "dft", "energy_above_hull_meV_per_atom": 194, "magnetic_order": "ferromagnetic", "kind_of_order_is_decided_in_this_method": false}, "notes_on_the_results": {"notes": ["Every transition is moved up by 1.57 eV, which makes the least direct gap 2.36 eV, as in HSE06. The band gap in HSE06 is 2.31 eV, and without a phonon or the flip of a spin nothing is absorbed between the two.", "The transition across r²SCAN+rVV10's least direct gap, at the zone-boundary point k = (0.5, −0.5, 0.5), is forbidden or nearly so: its Kane energy 2|p|²/m is under 0.01 eV. The first transition at that point whose mean Kane energy is 1 eV or more lies 2.80 eV higher.", "Direct absorption that is under 1 per μm, but can still matter in a thick piece, begins at the least direct gap of 2.36 eV.", "Some polarisation reaches 1 per μm at 2.38 eV, but from 2.45 to 3.62 eV none does, and only at 4.48 eV do they all. The first polarisation lies at 51° from a and the last at 44° from b, 51° apart. In between, the strongest absorption falls back to 0.00 per μm, at 3.08 eV.", "Up to 9 eV, the mean ε₂, smoothed, has 6 peaks, of which the lowest in energy and the most prominent are 0.46 at 4.3 eV, 3.6 at 5.6 eV, 2.8 at 6.7 eV and 2.8 at 7.6 eV.", "The mean index rises by 0.0264 from 656 to 486 nm, for an Abbe number of 29.5, which doesn't count, since the crystal absorbs at or near those wavelengths.", "Sunlight (AM1.5G) offers 8.8 mA/cm² above the band gap of 2.31 eV, of which a film 500 nm thick on a mirror, with no reflection at its front, absorbs 1.6 by direct transitions. With only the radiative loss of a perfect absorber with that gap, a film's efficiency would be 3.0%. That is as uncertain as the absorption near the edge.", "The shift exceeds the gap that it corrects, so the strength of the absorption near the edge is uncertain. Where that absorption is strong, the index is uncertain too, even at long wavelengths. In a magnet one shift for all transitions is crude, and those within an ion's own shell, which colour many such crystals, are missing. Local fields would lower the index and the absorption most for light polarised perpendicular to its layers. In our tests on four layered semiconductors, that index less the one within the layers was 0.2 to 0.6 too high, so a large birefringence may be half the real one, and a small one many times too small or of the wrong sign.", "A weaker band lies below the main absorption, and the onset at 1 per μm may be either's.", "The remaining notes are on the crystal's structure and ground state.", "Its volume ends 6% smaller than in the measured structure from which it began. The calculation leaves out thermal and zero-point expansion.", "The magnetic order is undecided, since the lowest states are too close to rank with confidence.", "The gap depends on the order: in r²SCAN+rVV10 and on the same k-points, another state, with opposed spins and no net moment, has a gap that is 0.07 eV wider."]}, "run_times": {"this_property": ["HSE06 single point with band energies (51 atoms, 20 k-points, bands at 8 k-points, spin-polarised): 1.9 min on 16 vCPUs (AMD EPYC).", "r²SCAN+rVV10 single point with independent-particle optics, 2 runs (51 atoms, 96 k-points, spin-polarised): 1.7 min (1 k-point for the optics, 65 empty bands) and 32 min (121 empty bands) on 16 vCPUs (AMD EPYC).", "Together these used 9.6 vCPU-hours."]}}